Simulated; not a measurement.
{"material": "amorphous Si₀.₈Hf₀.₂O₂ on monolayer WSe₂", "family": "amorphous insulators on monolayer channels", "design": {"channel": "WSe2", "host": "Si", "guest": "Hf", "share": 0.2, "nitrogen": 0}, "what": "one periodic stack of amorphous Si₀.₈Hf₀.₂O₂ and monolayer WSe₂, with two interfaces", "formula": "Hf9W12H8O94Se24Si36", "method": "A stack is periodic, with one perfect trigonal prismatic sheet of 12 formula units between the two faces of a film of the insulator. The film was melted and quenched alone by the learned potential PET-MAD, with every mass set to 25 u, and four hydrogens on each face, which extra anions balance (two H₂O in an oxide). Restraints kept it within 21 Å, the anions apart, and each hydrogen on an anion near its face. That potential, with D3's dispersion, laid the sheet on the film and set the stack's height. Then r²SCAN+rVV10 relaxed its atoms for up to about eight steps at Γ, and r²SCAN at one other k-point lined up the sheet and the film's middle by the potentials at their atoms. The insulator's edges are medians over 6 cells of the glass alone, which PET-MAD quenched and r²SCAN relaxed. They are from PBE0 with 1/ε∞ of exact exchange, in one snapshot of PET-MAD's zero-point and 300 K vibrations. The sheet is cut from the 2H crystal, as r²SCAN+rVV10 relaxes that. Its edges are the free sheet's in HSE06, each moved as spin–orbit coupling moves r²SCAN's. The code is our DFT code, but for the crystal, the spin–orbit shifts and the glass's ε∞, which are VASP's.", "check_against_measurements": {"summary": "This method failed its check, against 20 barriers for holes by photoemission on MoS₂ and WS₂ of one or more layers. A change of insulator was 1.31 eV off (root mean square), where 0.5 was allowed and predicting no change gives 1.28. The values were 1.0 eV off, and the worst, one each of TiO₂ and ZnO, 2.5 eV. Three changes of channel on silica were 0.95 eV off, against 0.57. Six conduction edges by internal photoemission were from 0.4 eV too low to 1.4 eV too high. These figures are from before hydrogen was tethered to the anions in the melt. The channel's gap, which the barrier for electrons subtracts, is unchecked, as are the density, the permittivity and the bonds.", "properties": {}}, "caveats": ["The barriers rest on the dipoles of the film's faces, which the potential and the assumed amount of hydrogen set, and the standard errors leave that out. The potential feels no long-range field, and nothing keeps a film unpolarised. So a stack's barriers are for the film's middle, between faces whose own can differ by 2 eV. An insulator that is grown on a sheet may meet it quite differently, and its screening of the sheet's gap isn't included.", "A stack has a gap if r²SCAN gives it over 0.3 eV at its one k-point. The others are averaged in, and the mean is unsound if they are the majority.", "By our own rule, a cell is partly crystallised if its cations' strongest Bragg peak is over half a perfect crystal's. Glassy ones have 0.15 to 0.4 of it, and some lie between.", "The hybrid's gaps of these glasses can miss those of real films by about 2 eV either way. Silica's is 9.9 eV against a measured 8.9 (Afanas'ev and Stesmans, 2000).", "The quick quench leaves defects in some films, such as molecules of water, or silicon with under four anions."], "against_photoemission": "This very pair wasn't compared. In the check's SiO₂ on multilayer WSe₂, the insulator's conduction edge over the channel's valence edge is 0.41 eV below one group's measured value. This design may miss by another amount.", "this_stack": {"electron_barrier_ev": 1.593, "hole_barrier_ev": 5.598, "r2scan_gap_at_one_k_point_ev": 2.174}, "mean_of_all_stacks": {"electron_barrier_ev": 2.256, "hole_barrier_ev": 4.937, "percent_with_a_gap": 93.75}, "partly_crystallised": false, "strongest_bragg_peak_of_the_cations": 0.214, "closest_pair_across_without_hydrogen": {"atoms": "Se–O", "angstrom": 3.07}, "hydrogens_on_no_anion": 0, "oxygens_with_two_or_more_hydrogens": 1, "silicons_with_under_four_anions": 1, "quench_ps": 13.8, "structure_from_learned_potential": {"lattice_angstrom": [[11.424, 0.0, 0.0], [-5.712, 9.894, 0.0], [0.0, 0.0, 28.3]], "sites_fractional": [["W", 0.1605, 0.6504, 0.0631], ["Se", 0.8301, 0.3186, 0.0056], ["Se", 0.8287, 0.3185, 0.1229], ["W", 0.3286, 0.9844, 0.0636], ["Se", 0.9946, 0.6515, 0.0045], ["Se", 0.9956, 0.6515, 0.1226], ["W", 0.1611, 0.1503, 0.0645], ["Se", 0.8289, 0.8181, 0.0048], ["Se", 0.8284, 0.8179, 0.1225], ["W", 0.3288, 0.4849, 0.0642], ["Se", 0.9962, 0.1515, 0.0052], ["Se", 0.9944, 0.1506, 0.123], ["W", 0.4958, 0.8174, 0.0632], ["Se", 0.1618, 0.4834, 0.005], ["Se", 0.1616, 0.4854, 0.1225], ["W", 0.4962, 0.3187, 0.0641], ["Se", 0.1622, 0.9849, 0.0052], ["Se", 0.1622, 0.9835, 0.1228], ["W", 0.6623, 0.6513, 0.0636], ["Se", 0.3278, 0.3167, 0.0064], ["Se", 0.3288, 0.3179, 0.123], ["W", 0.8287, 0.9846, 0.0638], ["Se", 0.4952, 0.65, 0.0047], ["Se", 0.496, 0.652, 0.1224], ["W", 0.663, 0.152, 0.0638], ["Se", 0.3289, 0.818, 0.0045], ["Se", 0.3274, 0.8154, 0.121], ["W", 0.8291, 0.4852, 0.0638], ["Se", 0.4965, 0.1517, 0.0054], ["Se", 0.4956, 0.1518, 0.122], ["W", 0.995, 0.8176, 0.0638], ["Se", 0.6619, 0.4841, 0.0049], ["Se", 0.6627, 0.4857, 0.1228], ["W", 0.9953, 0.3177, 0.0642], ["Se", 0.6627, 0.9854, 0.0047], ["Se", 0.6613, 0.9842, 0.1221], ["Si", 0.0942, 0.268, 0.3947], ["Si", 0.7897, 0.0383, 0.8273], ["O", 0.1845, 0.6706, 0.6754], ["O", 0.5769, 0.5543, 0.8248], ["O", 0.2722, 0.5448, 0.6203], ["O", 0.8508, 0.9915, 0.2977], ["Si", 0.8268, 0.623, 0.5355], ["O", 0.3668, 0.5746, 0.3217], ["O", 0.7176, 0.3421, 0.4448], ["O", 0.4735, 0.0989, 0.7833], ["Si", 0.5793, 0.4784, 0.5933], ["O", 0.5471, 0.0127, 0.6147], ["O", 0.8175, 0.7544, 0.5191], ["O", 0.8623, 0.3343, 0.3154], ["O", 0.0835, 0.1469, 0.7743], ["O", 0.5031, 0.7664, 0.5981], ["O", 0.0032, 0.1063, 0.6005], ["Si", 0.8928, 0.8814, 0.4836], ["Hf", 0.3984, 0.5106, 0.8522], ["O", 0.8899, 0.663, 0.7087], ["O", 0.1908, 0.3657, 0.8333], ["O", 0.436, 0.6908, 0.8716], ["Si", 0.7604, 0.4974, 0.4479], ["Si", 0.5197, 0.842, 0.8482], ["Si", 0.834, 0.7122, 0.7521], ["O", 0.1723, 0.4485, 0.7064], ["O", 0.4894, 0.9546, 0.8691], ["Si", 0.2842, 0.6183, 0.286], ["O", 0.3132, 0.5977, 0.2306], ["Si", 0.7041, 0.2345, 0.3278], ["O", 0.116, 0.2694, 0.4502], ["O", 0.4814, 0.1205, 0.4368], ["O", 0.3293, 0.7619, 0.4517], ["O", 0.8003, 0.7564, 0.2686], ["O", 0.4763, 0.531, 0.5815], ["O", 0.3867, 0.247, 0.3118], ["Si", 0.5334, 0.9074, 0.5737], ["O", 0.4389, 0.9767, 0.21], ["O", 0.72, 0.2586, 0.9057], ["Si", 0.9897, 0.1083, 0.3181], ["O", 0.6265, 0.3535, 0.8217], ["O", 0.4913, 0.3612, 0.3931], ["O", 0.0318, 0.2546, 0.2944], ["O", 0.3106, 0.9093, 0.7186], ["Hf", 0.4731, 0.2828, 0.7688], ["O", 0.6272, 0.7704, 0.328], ["O", 0.2704, 0.0743, 0.3818], ["O", 0.4243, 0.4089, 0.9042], ["O", 0.9741, 0.1225, 0.375], ["O", 0.5605, 0.5145, 0.318], ["O", 0.118, 0.0822, 0.3104], ["O", 0.6701, 0.9675, 0.5438], ["O", 0.0848, 0.7213, 0.4103], ["O", 0.6451, 0.3384, 0.3252], ["Si", 0.7674, 0.0464, 0.4997], ["Hf", 0.215, 0.3581, 0.7574], ["O", 0.2309, 0.285, 0.3697], ["O", 0.7134, 0.246, 0.6583], ["Si", 0.3961, 0.6121, 0.5828], ["O", 0.1009, 0.9673, 0.8376], ["Si", 0.5234, 0.366, 0.3366], ["O", 0.4138, 0.6759, 0.6944], ["O", 0.7928, 0.9392, 0.4698], ["O", 0.1814, 0.2562, 0.534], ["O", 0.6975, 0.1105, 0.4679], ["O", 0.6347, 0.5216, 0.4588], ["O", 0.8197, 0.6268, 0.7995], ["Si", 0.31, 0.7338, 0.5097], ["O", 0.2358, 0.9351, 0.4587], ["Hf", 0.5219, 0.7008, 0.7503], ["Si", 0.4607, 0.0439, 0.7293], ["Si", 0.1965, 0.812, 0.683], ["O", 0.8428, 0.8607, 0.6329], ["Si", 0.8988, 0.0191, 0.6424], ["O", 0.3316, 0.6153, 0.5316], ["O", 0.6825, 0.8963, 0.8528], ["Si", 0.73, 0.8427, 0.2834], ["Si", 0.3247, 0.0812, 0.4358], ["O", 0.5066, 0.5978, 0.3982], ["O", 0.2122, 0.1666, 0.9058], ["Si", 0.0194, 0.3775, 0.3199], ["Si", 0.5148, 0.6166, 0.3415], ["O", 0.5761, 0.0185, 0.7067], ["O", 0.463, 0.1725, 0.703], ["O", 0.953, 0.7874, 0.3447], ["Si", 0.6587, 0.086, 0.6567], ["O", 0.6844, 0.1689, 0.3798], ["O", 0.8951, 0.5891, 0.2805], ["O", 0.8696, 0.5667, 0.4901], ["O", 0.757, 0.5413, 0.8865], ["Si", 0.2444, 0.2848, 0.4808], ["O", 0.3381, 0.3104, 0.7328], ["Si", 0.3697, 0.2533, 0.888], ["Hf", 0.8869, 0.7191, 0.6419], ["O", 0.6753, 0.5022, 0.5489], ["O", 0.8215, 0.0047, 0.7735], ["Hf", 0.5129, 0.9305, 0.2631], ["Si", 0.6428, 0.1836, 0.433], ["O", 0.4962, 0.8238, 0.7906], ["Hf", 0.5859, 0.1556, 0.8555], ["O", 0.6249, 0.1076, 0.2929], ["Si", 0.9542, 0.0165, 0.749], ["O", 0.6884, 0.5491, 0.6384], ["O", 0.3753, 0.4293, 0.4678], ["O", 0.3724, 0.5374, 0.7797], ["O", 0.6201, 0.4219, 0.731], ["O", 0.1237, 0.5216, 0.2966], ["O", 0.5007, 0.3257, 0.6131], ["Si", 0.1922, 0.779, 0.4529], ["O", 0.7016, 0.7218, 0.7384], ["Si", 0.2517, 0.169, 0.3438], ["O", 0.9255, 0.1, 0.8596], ["O", 0.6384, 0.8656, 0.245], ["Si", 0.9522, 0.7349, 0.3977], ["O", 0.3467, 0.26, 0.8289], ["O", 0.9223, 0.6593, 0.5812], ["O", 0.7769, 0.051, 0.6486], ["Si", 0.4977, 0.4762, 0.4302], ["Hf", 0.614, 0.3445, 0.6689], ["Hf", 0.1151, 0.1666, 0.8486], ["O", 0.3487, 0.7802, 0.2911], ["O", 0.4056, 0.8712, 0.5397], ["O", 0.8273, 0.5797, 0.3994], ["O", 0.0154, 0.0013, 0.5145], ["Si", 0.9275, 0.7415, 0.2888], ["O", 0.1, 0.8462, 0.656], ["O", 0.9745, 0.0547, 0.6937], ["Si", 0.6964, 0.5173, 0.8333], ["O", 0.2932, 0.1793, 0.4671], ["O", 0.9553, 0.8755, 0.7611], ["O", 0.911, 0.1587, 0.5227], ["O", 0.1548, 0.7092, 0.5064], ["Si", 0.2624, 0.5803, 0.6747], ["O", 0.0638, 0.8396, 0.2592], ["O", 0.7339, 0.1402, 0.8221], ["O", 0.9387, 0.8345, 0.436], ["Si", 0.0281, 0.1311, 0.5438], ["O", 0.4551, 0.1818, 0.8971], ["O", 0.0618, 0.3822, 0.3756], ["H", 0.2814, 0.5077, 0.2199], ["H", 0.8175, 0.5155, 0.2955], ["H", 0.3435, 0.9349, 0.203], ["H", 0.1069, 0.9323, 0.2701], ["H", 0.1056, 0.9156, 0.8637], ["H", 0.8081, 0.2677, 0.9013], ["H", 0.0455, 0.9078, 0.8116], ["H", 0.7428, 0.4598, 0.9022]]}, "structure_after_r2scan": {"lattice_angstrom": [[11.424, 0.0, 0.0], [-5.712, 9.894, 0.0], [0.0, 0.0, 28.3]], "sites_fractional": [["W", 0.1989, 0.6261, 0.0605], ["Se", 0.8676, 0.2935, 0.0022], ["Se", 0.866, 0.2933, 0.12], ["W", 0.3668, 0.9606, 0.0607], ["Se", 0.0324, 0.6267, 0.0016], ["Se", 0.0332, 0.6267, 0.12], ["W", 0.1988, 0.1258, 0.0614], ["Se", 0.8661, 0.7936, 0.002], ["Se", 0.866, 0.7929, 0.1201], ["W", 0.3671, 0.4606, 0.061], ["Se", 0.0321, 0.1261, 0.0025], ["Se", 0.0321, 0.1259, 0.1205], ["W", 0.5333, 0.7932, 0.0606], ["Se", 0.1998, 0.4589, 0.0018], ["Se", 0.2002, 0.4607, 0.1199], ["W", 0.534, 0.2931, 0.0611], ["Se", 0.1996, 0.9605, 0.0019], ["Se", 0.1995, 0.9593, 0.12], ["W", 0.6994, 0.6265, 0.0609], ["Se", 0.3663, 0.292, 0.0033], ["Se", 0.3668, 0.2934, 0.1202], ["W", 0.8654, 0.9597, 0.0612], ["Se", 0.5331, 0.6265, 0.0016], ["Se", 0.5336, 0.6273, 0.12], ["W", 0.6996, 0.1265, 0.0607], ["Se", 0.3663, 0.7935, 0.0016], ["Se", 0.3657, 0.7921, 0.119], ["W", 0.8666, 0.4603, 0.0609], ["Se", 0.5334, 0.1266, 0.0016], ["Se", 0.5341, 0.1275, 0.1196], ["W", 0.0329, 0.7932, 0.0609], ["Se", 0.6994, 0.4596, 0.0019], ["Se", 0.7001, 0.4603, 0.1201], ["W", 0.0333, 0.293, 0.0614], ["Se", 0.6997, 0.96, 0.0015], ["Se", 0.6985, 0.9598, 0.12], ["Si", 0.0864, 0.273, 0.3952], ["Si", 0.7754, 0.038, 0.8292], ["O", 0.1955, 0.6809, 0.6758], ["O", 0.5571, 0.5679, 0.8189], ["O", 0.2695, 0.5422, 0.6226], ["O", 0.8439, 0.9999, 0.2976], ["Si", 0.8197, 0.6274, 0.536], ["O", 0.3633, 0.5805, 0.3204], ["O", 0.7106, 0.348, 0.4453], ["O", 0.4633, 0.1078, 0.7829], ["Si", 0.5744, 0.4903, 0.5934], ["O", 0.5439, 0.0286, 0.6143], ["O", 0.8075, 0.7576, 0.5198], ["O", 0.8556, 0.3396, 0.3166], ["O", 0.0691, 0.1457, 0.7779], ["O", 0.4869, 0.7771, 0.6017], ["O", 0.9983, 0.1142, 0.6024], ["Si", 0.8841, 0.8859, 0.4848], ["Hf", 0.3736, 0.5119, 0.8542], ["O", 0.8818, 0.6637, 0.7081], ["O", 0.1702, 0.364, 0.8376], ["O", 0.4159, 0.6941, 0.8723], ["Si", 0.7521, 0.503, 0.4483], ["Si", 0.5054, 0.8438, 0.8482], ["Si", 0.8274, 0.7174, 0.7509], ["O", 0.1556, 0.4477, 0.7073], ["O", 0.4752, 0.9597, 0.8655], ["Si", 0.2792, 0.6327, 0.2887], ["O", 0.3078, 0.6304, 0.2324], ["Si", 0.697, 0.2399, 0.3283], ["O", 0.1066, 0.2724, 0.451], ["O", 0.4747, 0.1266, 0.4376], ["O", 0.3195, 0.7661, 0.4532], ["O", 0.7924, 0.7642, 0.2697], ["O", 0.4813, 0.553, 0.5795], ["O", 0.3809, 0.2552, 0.3124], ["Si", 0.5235, 0.917, 0.5749], ["O", 0.4186, 0.9703, 0.2119], ["O", 0.7106, 0.2741, 0.9027], ["Si", 0.9826, 0.1153, 0.3181], ["O", 0.6072, 0.3633, 0.82], ["O", 0.4834, 0.3663, 0.3942], ["O", 0.0267, 0.2633, 0.2954], ["O", 0.3067, 0.9203, 0.7179], ["Hf", 0.4531, 0.2875, 0.7683], ["O", 0.6251, 0.7776, 0.331], ["O", 0.2647, 0.0815, 0.3817], ["O", 0.42, 0.416, 0.9017], ["O", 0.967, 0.1281, 0.3752], ["O", 0.5578, 0.5224, 0.3199], ["O", 0.1116, 0.0902, 0.3106], ["O", 0.6582, 0.9682, 0.5442], ["O", 0.076, 0.7264, 0.4108], ["O", 0.6389, 0.3447, 0.3271], ["Si", 0.7581, 0.0503, 0.5008], ["Hf", 0.1916, 0.3561, 0.7599], ["O", 0.2242, 0.2911, 0.3709], ["O", 0.7063, 0.2605, 0.659], ["Si", 0.3897, 0.6218, 0.5846], ["O", 0.0912, 0.9688, 0.8408], ["Si", 0.5173, 0.3728, 0.3376], ["O", 0.4105, 0.6593, 0.6986], ["O", 0.7846, 0.9441, 0.4708], ["O", 0.1729, 0.2602, 0.5346], ["O", 0.6906, 0.1171, 0.4691], ["O", 0.6261, 0.5264, 0.4598], ["O", 0.8037, 0.6293, 0.7983], ["Si", 0.3001, 0.7423, 0.5113], ["O", 0.2292, 0.9413, 0.4582], ["Hf", 0.5155, 0.6846, 0.7564], ["Si", 0.4551, 0.0553, 0.7289], ["Si", 0.1969, 0.8173, 0.6826], ["O", 0.8386, 0.87, 0.6343], ["Si", 0.8919, 0.028, 0.6441], ["O", 0.3211, 0.6245, 0.5343], ["O", 0.6672, 0.8982, 0.8555], ["Si", 0.7214, 0.8497, 0.2848], ["Si", 0.3181, 0.0878, 0.4356], ["O", 0.4962, 0.6021, 0.3991], ["O", 0.2043, 0.1734, 0.9074], ["Si", 0.0135, 0.3854, 0.321], ["Si", 0.5095, 0.6237, 0.3423], ["O", 0.5723, 0.0328, 0.7065], ["O", 0.4552, 0.1829, 0.7025], ["O", 0.9443, 0.7963, 0.3459], ["Si", 0.6549, 0.1008, 0.6568], ["O", 0.6776, 0.1738, 0.3804], ["O", 0.8851, 0.5947, 0.2834], ["O", 0.8624, 0.5724, 0.4904], ["O", 0.7288, 0.5526, 0.885], ["Si", 0.2353, 0.2884, 0.4813], ["O", 0.3147, 0.3106, 0.7336], ["Si", 0.3597, 0.2577, 0.888], ["Hf", 0.8834, 0.7284, 0.6422], ["O", 0.6699, 0.5043, 0.5498], ["O", 0.8086, 0.9998, 0.7762], ["Hf", 0.5005, 0.9357, 0.2643], ["Si", 0.6361, 0.1894, 0.4334], ["O", 0.4899, 0.8177, 0.7903], ["Hf", 0.5759, 0.162, 0.8542], ["O", 0.616, 0.1154, 0.2927], ["Si", 0.9426, 0.0168, 0.7513], ["O", 0.6843, 0.5612, 0.6381], ["O", 0.3665, 0.4332, 0.4688], ["O", 0.3437, 0.531, 0.783], ["O", 0.5951, 0.434, 0.7302], ["O", 0.1187, 0.5312, 0.2991], ["O", 0.4899, 0.3397, 0.6147], ["Si", 0.1837, 0.7847, 0.4533], ["O", 0.6995, 0.7316, 0.7356], ["Si", 0.2451, 0.1765, 0.3438], ["O", 0.9097, 0.1009, 0.862], ["O", 0.6248, 0.8684, 0.2478], ["Si", 0.944, 0.7415, 0.3982], ["O", 0.3297, 0.2613, 0.8288], ["O", 0.9162, 0.6665, 0.5815], ["O", 0.7726, 0.0647, 0.6481], ["Si", 0.489, 0.4814, 0.431], ["Hf", 0.6046, 0.3577, 0.6698], ["Hf", 0.099, 0.1662, 0.8521], ["O", 0.3464, 0.7929, 0.2997], ["O", 0.3964, 0.8812, 0.5405], ["O", 0.8184, 0.5865, 0.4001], ["O", 0.0057, 0.0048, 0.5165], ["Si", 0.9181, 0.7479, 0.2899], ["O", 0.095, 0.8446, 0.6559], ["O", 0.9628, 0.0614, 0.6963], ["Si", 0.675, 0.5264, 0.8313], ["O", 0.2846, 0.1835, 0.4675], ["O", 0.9505, 0.8784, 0.7607], ["O", 0.9008, 0.1613, 0.5248], ["O", 0.1456, 0.7189, 0.5074], ["Si", 0.2598, 0.5782, 0.6772], ["O", 0.0549, 0.841, 0.2602], ["O", 0.7211, 0.1407, 0.8211], ["O", 0.9323, 0.8402, 0.4376], ["Si", 0.0198, 0.1357, 0.5454], ["O", 0.4431, 0.1838, 0.8953], ["O", 0.0544, 0.388, 0.3769], ["H", 0.2581, 0.5501, 0.2135], ["H", 0.8039, 0.5218, 0.2969], ["H", 0.3374, 0.9141, 0.1942], ["H", 0.0985, 0.9359, 0.2678], ["H", 0.1158, 0.9257, 0.865], ["H", 0.8007, 0.2877, 0.9032], ["H", 0.0438, 0.9076, 0.8144], ["H", 0.7153, 0.473, 0.9021]]}, "definitions": "The barrier for holes is the channel's valence edge less the insulator's, and that for electrons is the insulator's conduction edge less the channel's. By our own rule, the glass's valence edge passes over one filled level for every 20 anions, which in oxides usually puts it 0.2 to 0.7 eV under the highest, and with nitrogen can put it further. Its conduction edge passes over up to as many empty levels that are spread over fewer than ten atoms.", "run_times": ["r²SCAN and HSE06 on the channel in our DFT code, 2 runs (3 to 12 atoms): 24 to 45 s each on 16 vCPUs (AMD EPYC, Intel Xeon).", "melt, quench and vibrations of the glass with PET-MAD, 6 runs (105 atoms): 878 to 936 s each on 4 vCPUs (Intel Xeon).", "r²SCAN relaxation of the glass in our DFT code, 6 runs (105 atoms): 92 to 231 s each on 16 vCPUs (AMD EPYC, Intel Xeon).", "levels of the glass in our DFT code, once with HSE06 and twice with dielectric-dependent PBE0, 6 runs (105 atoms): 227 to 608 s each on 16 vCPUs (AMD EPYC, Intel Xeon).", "melt and quench of the film with PET-MAD, 16 runs (147 atoms): 2,229 to 2,864 s each on 4 vCPUs (AMD EPYC).", "relaxation of the sheet on the film with PET-MAD and D3, 16 runs (183 atoms): 374 to 1,262 s each on 4 vCPUs (AMD EPYC).", "r²SCAN+rVV10 relaxation of the stack in our DFT code, 16 runs (183 atoms): 107 to 355 s each on 16 vCPUs (AMD EPYC, Intel Xeon)."]}